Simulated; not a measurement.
{"formula": "LaH(CN2)", "space_group": "P2_1/m", "property": "electric field gradients and quadrupole couplings", "method": {"name": "r²SCAN", "program": "dft", "known_error": "In our tests on 74 crystals, 83 quadrupole couplings of various elements lay typically 10% from the measured ones, and within 25% four times in five, though small ones can be far off."}, "notes": ["The gradients are for atoms at rest. Vzz is the tensor's principal value of largest size. A coupling is the size of eQVzz/h, for the isotope's tabulated quadrupole moment Q (Stone, IAEA, INDC(NDS)-0833, 2021). A site's number counts its element's sites in the structure's order.", "Our tests had no ²H, and no ¹⁴N in a molecule. Where water or a CH₃, NH₃ or NH₄ group turns, a measured coupling is an average, and can be far smaller.", "The remaining notes are on the crystal's structure and ground state.", "The gap in r²SCAN is typically 20 to 30% too narrow, by our tests."], "values": {"sites": {"La": {"Vzz_1e21_V_per_m2": 8.58, "asymmetry": 0.16, "isotope": "139La", "quadrupole_coupling_size_MHz": 42.7, "highest_NQR_line_MHz": 9.13}, "C": {"Vzz_1e21_V_per_m2": -4.15, "asymmetry": 0.01}, "N1": {"Vzz_1e21_V_per_m2": 1.06, "asymmetry": 0.37, "Vzz_axis": "at 16° to its shortest bond (to C)", "isotope": "14N", "quadrupole_coupling_size_MHz": 0.521, "highest_NQR_line_MHz": 0.44}, "N2": {"Vzz_1e21_V_per_m2": 1.53, "asymmetry": 0.6, "Vzz_axis": "towards a neighbouring C", "isotope": "14N", "quadrupole_coupling_size_MHz": 0.756, "highest_NQR_line_MHz": 0.681}, "H": {"Vzz_1e21_V_per_m2": -0.29, "asymmetry": 0.67, "isotope": "2H", "quadrupole_coupling_size_MHz": 0.02, "highest_NQR_line_MHz": 0.018}}}, "structure": {"cell": {"a": 5.429, "b": 3.861, "c": 6.459, "beta": 104.34}, "sites": [["La", "2e", 0.1809, 0.25, 0.3007], ["C", "2e", 0.3356, 0.25, 0.8054], ["N", "2e", 0.1614, 0.25, 0.8951], ["N", "2e", 0.5034, 0.25, 0.7077], ["H", "2e", 0.8692, 0.25, 0.4935]], "relaxed_in": "r²SCAN", "starting_structure": "a guess, made by putting other elements into another crystal's structure, and relaxing or resizing it with learned potentials"}, "ground_state": {"method": "r²SCAN", "program": "dft", "energy_above_hull_meV_per_atom": 0, "magnetic_order": "none"}, "notes_on_the_results": {"notes": ["By Löwdin's projections, N1's p orbital along the axis of Vzz holds 1.33 electrons, and the two across it 1.38 each on average; N2's p orbital along the axis of Vzz holds 1.32 electrons, and the two across it 1.39 each on average. These counts move charge from anions to cations, so they compare only between sites with like neighbours, and to about 0.03 electron. In our tests an imbalance of under 0.2 electron followed the gradient poorly."]}, "run_times": {"this_property": ["r²SCAN single point with electric field gradients (10 atoms, 280 k-points): 12 s on 4 vCPUs (AMD EPYC).", "r²SCAN single point (10 atoms, 280 k-points): 13 s on 4 vCPUs (AMD EPYC).", "Together these used 1.7 vCPU-minutes."]}}